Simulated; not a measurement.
{"material": "amorphous Hf₄₆Al₃₈Si₁₆ oxide", "family": "amorphous high-κ oxides", "design": {"base": "Hf", "second": "Al", "second_percent": 38, "third": "Si", "third_percent": 16, "fourth": null, "fourth_percent": 0, "nitrogen": 0}, "nominal_atomic_percent": {"Al": 13.52, "Hf": 16.37, "O": 64.41, "Si": 5.69}, "method": "One cell of this glass, which learned potentials quenched from the melt and DFT then relaxed. One cell's values scatter about the glass's. Springs kept the hot anions from pairing. So fast a quench leaves more disorder than a real glass has, and the composition may really crystallise or unmix. VASP then calculated the cells in r²SCAN+rVV10 at one k-point, without spin. A cell counts as relaxed if no force is over 0.15 eV/Å. A learned potential proposes how the ions follow a strain or a field, and directions in which it slides are pinned. That can leave one cell's modulus a fifth too high. The moduli are Voigt's averages, an upper bound. Neighbours are counted within 1.32 times the cation's usual distance to its three nearest anions, and their means are over the cations. The mean bond length averages each kind of bond's median. The formation energy is from the elements' crystals and molecules, whose runs had their own cutoff and k-meshes, with no correction. The electrons' responses are plain r²SCAN's. The spectrum is of independent electrons on a finer mesh, with the empty bands raised by HSE06's shift. Tauc's line is fitted where α is 30,000 to 200,000 per cm, and no gap is given where it ends well below the cells' lowest transitions. The index is at 633 nm, from ε∞ in a finite field, with that spectrum's dispersion.", "check_against_measurements": {"summary": "Against measurements on dense films and bulk glasses of oxides and oxynitrides, this method's mean error, and its root-mean-square error in a change, were: density 1% low and 5% (45 cases); Young's modulus 18% low and 21% (29 cases); index 1% high and 3% (34 cases); dielectric constant κ 3% low and 37% (76 cases); Tauc gap 13% low and 23% (31 cases, and 1 with no value). Over amorphous materials of all sorts, they were 1% high and 2% for 50 bond lengths, and 1% high and 13% for 53 coordination numbers. No formation energy or thermal conductivity was compared.", "properties": {"density": {"bar": "met", "least_change_taken_as_resolved": "12%"}, "Young's modulus": {"bar": "missed, with an error in a change of 21% (23% among films), against a bar of 11% and 64% for predicting no change", "least_change_taken_as_resolved": "26%"}, "refractive index": {"bar": "missed, with an error in a change of 4.1% among films, against a bar of 3.5% and 19% for predicting no change", "least_change_taken_as_resolved": "7%"}, "dielectric constant κ": {"bar": "missed, with an error in a change of 37% (45% among films), against a bar of 15% and 90% for predicting no change", "least_change_taken_as_resolved": "57%"}, "Tauc gap": {"bar": "missed, with an error in a change of 23%, against a bar of 9% and 39% for predicting no change", "least_change_taken_as_resolved": "26%"}, "mean bond length": {"bar": "missed, with an error in a change of 2.7% among films, against a bar of 2% and 22% for predicting no change", "least_change_taken_as_resolved": "4%"}, "mean coordination number": {"bar": "missed, with an error in a change of 13% (15% among films), against a bar of 10% and 69% for predicting no change", "least_change_taken_as_resolved": "17%"}}}, "atoms_in_the_cell": {"Al": 14, "Hf": 17, "O": 67, "Si": 6}, "density_g_per_cm3": 6.42, "youngs_modulus_gpa": 139.832, "mean_coordination": 5.486, "mean_bond_length_angstrom": 1.944, "formation_energy_ev_per_atom": -3.398, "static_dielectric_constant": 13.497, "refractive_index": 1.879, "tauc_gap_ev": 5.696, "bulk_modulus_gpa": 128.195, "shear_modulus_gpa": 53.039, "electronic_dielectric_constant": 3.453, "hse06_gap_between_levels_at_gamma_ev": 5.504, "failures": [], "structure_from_the_learned_potential": {"cubic_cell_side_angstrom": 10.67, "positions_angstrom": {"Al": [[1.574, 8.03, 3.828], [9.839, 7.507, 5.068], [10.652, 5.122, 1.053], [0.68, 10.008, 6.351], [7.964, 9.062, 3.161], [1.798, 6.053, 9.058], [10.096, 6.596, 7.997], [0.692, 4.879, 4.158], [2.092, 2.604, 5.438], [6.059, 3.747, 6.105], [4.052, 10.636, 6.979], [8.361, 2.98, 8.099], [9.297, 2.451, 10.461], [9.177, 0.388, 8.585]], "Hf": [[0.992, 3.311, 8.714], [4.243, 0.849, 0.743], [7.405, 0.844, 5.417], [0.419, 10.032, 1.738], [2.742, 7.962, 7.211], [4.634, 2.748, 3.356], [1.517, 10.643, 9.447], [7.804, 10.477, 0.566], [1.569, 2.534, 1.509], [4.36, 4.26, 10.382], [3.083, 0.074, 4.239], [7.29, 5.603, 10.307], [4.727, 6.533, 2.487], [4.705, 8.716, 9.876], [2.237, 7.488, 0.949], [5.767, 8.208, 5.63], [7.817, 5.819, 2.967]], "O": [[8.244, 1.978, 1.141], [0.998, 6.168, 0.065], [9.068, 3.761, 6.724], [4.06, 6.878, 5.761], [5.538, 0.666, 7.604], [2.362, 10.137, 7.54], [8.246, 9.578, 9.239], [8.404, 3.988, 9.627], [2.01, 8.831, 5.499], [6.536, 6.297, 1.47], [5.629, 5.298, 9.302], [8.932, 1.44, 4.397], [6.033, 2.351, 4.964], [4.749, 4.669, 3.306], [7.162, 8.196, 7.09], [2.118, 0.587, 1.21], [4.465, 4.254, 6.338], [1.619, 9.789, 3.318], [3.615, 2.841, 1.302], [8.989, 5.623, 1.304], [0.424, 3.123, 4.695], [3.412, 1.296, 5.849], [7.025, 9.103, 1.711], [8.715, 7.549, 3.708], [7.13, 5.038, 5.535], [0.24, 5.167, 8.512], [9.844, 0.5, 10.508], [6.116, 7.168, 3.936], [4.901, 2.231, 9.722], [2.562, 5.893, 7.351], [9.157, 10.062, 2.266], [9.861, 2.204, 8.734], [2.957, 7.282, 3.046], [0.848, 7.605, 8.035], [5.825, 10.46, 10.627], [4.277, 0.381, 2.756], [0.654, 7.973, 2.185], [1.709, 2.812, 7.093], [1.743, 1.91, 9.944], [0.96, 4.527, 2.426], [9.431, 5.026, 4.299], [2.678, 2.231, 3.688], [6.376, 3.926, 0.567], [0.037, 10.439, 7.992], [5.916, 1.889, 2.014], [4.562, 9.796, 5.372], [3.512, 10.388, 9.825], [7.46, 3.839, 2.931], [2.326, 4.611, 5.046], [6.483, 7.743, 9.692], [0.667, 6.682, 4.572], [7.14, 9.684, 4.641], [10.044, 9.093, 5.631], [7.527, 1.462, 9.373], [4.551, 8.805, 7.674], [6.586, 3.018, 7.663], [9.317, 6.388, 6.4], [3.018, 7.456, 9.444], [0.848, 0.783, 5.222], [1.188, 9.125, 0.047], [0.221, 1.462, 2.656], [8.343, 0.956, 7.079], [0.019, 3.436, 0.365], [8.657, 6.923, 8.966], [4.176, 8.273, 1.049], [2.59, 4.434, 9.469], [3.678, 5.711, 0.936]], "Si": [[6.047, 1.75, 8.674], [3.378, 5.367, 6.051], [10.508, 1.674, 4.239], [8.729, 4.955, 5.765], [7.627, 8.183, 8.633], [7.068, 2.966, 1.66]]}}, "structure_relaxed_by_dft": {"cubic_cell_side_angstrom": 10.637, "positions_angstrom": {"Al": [[1.537, 8.015, 3.798], [9.79, 7.486, 5.058], [10.612, 5.113, 1.045], [0.674, 9.973, 6.329], [7.918, 9.044, 3.169], [1.809, 6.035, 9.022], [10.076, 6.586, 7.969], [0.68, 4.871, 4.14], [2.081, 2.618, 5.406], [6.041, 3.733, 6.095], [4.053, 10.628, 6.934], [8.358, 2.941, 8.059], [9.274, 2.466, 10.436], [9.164, 0.383, 8.588]], "Hf": [[1.002, 3.303, 8.691], [4.223, 0.832, 0.736], [7.366, 0.836, 5.446], [0.39, 10.003, 1.698], [2.743, 7.945, 7.171], [4.618, 2.705, 3.353], [1.521, 10.617, 9.414], [7.767, 10.46, 0.581], [1.578, 2.532, 1.519], [4.356, 4.24, 10.356], [3.03, 0.065, 4.234], [7.283, 5.583, 10.288], [4.697, 6.515, 2.483], [4.691, 8.681, 9.831], [2.216, 7.467, 0.946], [5.755, 8.188, 5.629], [7.764, 5.806, 2.974]], "O": [[8.24, 1.977, 1.151], [0.992, 6.146, 0.047], [9.061, 3.735, 6.693], [4.038, 6.863, 5.727], [5.561, 0.653, 7.55], [2.371, 10.127, 7.494], [8.231, 9.547, 9.232], [8.386, 3.964, 9.591], [1.99, 8.825, 5.461], [6.5, 6.277, 1.468], [5.619, 5.275, 9.267], [8.887, 1.409, 4.396], [6.033, 2.34, 4.956], [4.729, 4.637, 3.291], [7.162, 8.174, 7.082], [2.107, 0.576, 1.189], [4.447, 4.235, 6.325], [1.591, 9.758, 3.273], [3.62, 2.829, 1.301], [8.943, 5.594, 1.296], [0.405, 3.115, 4.672], [3.433, 1.337, 5.804], [6.953, 9.104, 1.734], [8.671, 7.529, 3.702], [7.106, 5.029, 5.531], [0.251, 5.156, 8.464], [9.845, 0.484, 10.498], [6.094, 7.126, 3.938], [4.882, 2.21, 9.683], [2.549, 5.878, 7.321], [9.109, 10.026, 2.267], [9.855, 2.181, 8.726], [2.924, 7.268, 3.029], [0.849, 7.608, 7.981], [5.806, 10.421, 10.565], [4.239, 0.402, 2.758], [0.608, 7.936, 2.166], [1.695, 2.772, 7.065], [1.771, 1.914, 9.921], [0.963, 4.531, 2.412], [9.403, 5.018, 4.278], [2.638, 2.229, 3.649], [6.362, 3.908, 0.583], [0.039, 10.394, 7.964], [5.912, 1.852, 2.007], [4.524, 9.758, 5.345], [3.504, 10.346, 9.773], [7.436, 3.817, 2.957], [2.308, 4.591, 5.028], [6.473, 7.707, 9.68], [0.657, 6.667, 4.567], [7.102, 9.649, 4.658], [9.997, 9.079, 5.598], [7.515, 1.439, 9.368], [4.564, 8.773, 7.636], [6.574, 3.006, 7.652], [9.282, 6.371, 6.386], [3.014, 7.431, 9.398], [0.855, 0.773, 5.189], [1.196, 9.087, 0.03], [0.203, 1.455, 2.631], [8.338, 0.988, 7.09], [0.035, 3.437, 0.358], [8.65, 6.896, 8.955], [4.157, 8.248, 1.043], [2.597, 4.422, 9.429], [3.662, 5.694, 0.929]], "Si": [[6.043, 1.733, 8.651], [3.366, 5.352, 6.024], [10.461, 1.664, 4.215], [8.708, 4.937, 5.748], [7.62, 8.152, 8.628], [7.054, 2.951, 1.679]]}}, "run_times": ["melt and quench on the learned potential PET-MAD-S 1.6 (with VASP's single points, to correct its pressure), 6 runs (101 to 104 atoms): 2,910 to 8,757 s each on 4 vCPUs (AMD EPYC, Intel Xeon).", "r²SCAN+rVV10 relaxation in VASP, 6 runs (101 to 104 atoms): 232 to 738 s each on 16 vCPUs (AMD EPYC, Intel Xeon).", "r²SCAN response to a field in VASP, 4 runs (104 atoms): 679 to 1,542 s each on 16 vCPUs (AMD EPYC, Intel Xeon).", "r²SCAN+rVV10 force constants in VASP, 4 runs (104 atoms): 521 to 804 s each on 16 vCPUs (AMD EPYC, Intel Xeon).", "r²SCAN+rVV10 elastic constants in VASP, 6 runs (101 to 104 atoms): 720 to 1,093 s each on 16 vCPUs (AMD EPYC, Intel Xeon).", "HSE06 levels in VASP, 4 runs (104 atoms): 199 to 289 s each on 16 vCPUs (AMD EPYC).", "r²SCAN optical spectrum in VASP, 4 runs (104 atoms): 376 to 650 s each on 16 vCPUs (AMD EPYC, Intel Xeon)."]}